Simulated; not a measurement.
{"formula": "La2NiIrB2N2", "space_group": "P-4m2", "property": "plasma frequency and Fermi velocity", "method": {"name": "r²SCAN", "program": "The DFT code and BoltzTraP2 26.3.1", "known_error": "In our tests on 28 metals, its plasma frequencies missed the measured ones by 13% in the median and were mostly too high, most of all in the magnets Fe and FeSn, at 1.7 and 2.6 times the measured."}, "notes": ["BoltzTraP2 interpolated the bands from 192 irreducible k-points. The sums over the Fermi surface are at 300 K, without spin–orbit coupling. The plasma frequency is Drude's, unscreened. All electrons are taken to have one mean free path λ, which isn't calculated. Correlations that make electrons heavier are left out."], "values": {"plasma_frequency_eV": 4.14, "rms_fermi_velocity_1e5_m_per_s": 5.79, "resistivity_times_mean_free_path_1e-16_ohm_m2": 17.6, "lowest_plasma_frequency_eV": 3.82, "highest_plasma_frequency_eV": 4.71, "resistivity_times_mean_free_path_along_best_axis_1e-16_ohm_m2": 14.7, "resistivity_times_mean_free_path_along_worst_axis_1e-16_ohm_m2": 19.6}, "structure": {"cell": {"a": 3.752, "c": 7.679}, "sites": [["La", "2g", 0, 0.5, 0.3293], ["Ni", "1a", 0, 0, 0], ["Ir", "1b", 0.5, 0.5, 0], ["B", "2g", 0, 0.5, 0.8538], ["N", "2g", 0, 0.5, 0.6612]], "relaxed_in": "r²SCAN", "starting_structure": "a calculated one from the Open Quantum Materials Database"}, "ground_state": {"method": "r²SCAN", "program": "dft", "energy_above_hull_meV_per_atom": 0, "magnetic_order": "none"}, "notes_on_the_results": {"notes": ["The plasma frequency is 3.82 eV in the ab plane and 4.71 along c, with a root mean square of 4.14. On their own k-mesh, these sums have 0.26 states per eV and atom at the Fermi level.", "The resistivity times λ is 19.6 × 10⁻¹⁶ Ω m² in the ab plane and 14.7 along c, with a harmonic mean of 17.6."]}, "run_times": {"this_property": ["r²SCAN single point with band energies, 2 runs (8 atoms, 432 k-points): 19 s (bands at 75 k-points) and 26 s (bands at 192 k-points) on 4 vCPUs (AMD EPYC).", "r²SCAN single point with band energies (8 atoms, 432 k-points, bands at 320 k-points): 15 s on 16 vCPUs (AMD EPYC).", "BoltzTraP2, band interpolation and Boltzmann transport, 2 runs (8 atoms, 5 bands): 6 s (75 irreducible k-points) and 6 s (192 irreducible k-points) on 4 vCPUs (AMD EPYC).", "Together these used 7.8 vCPU-minutes."]}}